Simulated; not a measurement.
{"formula": "Tb2Fe17N3", "space_group": "R-3m", "property": "plasma frequency and Fermi velocity", "method": {"name": "r²SCAN", "program": "Our DFT code and BoltzTraP2 26.3.1", "known_error": "In our tests on 28 metals, its plasma frequencies missed the measured ones by 13% in the median and were mostly too high, most of all in the magnets Fe and FeSn, at 1.7 and 2.6 times the measured."}, "notes": ["BoltzTraP2 interpolated the bands from 663 irreducible k-points. The sums over the Fermi surface are at 300 K, without spin–orbit coupling. The plasma frequency is Drude's, unscreened. All electrons are taken to have one mean free path λ, which isn't calculated. Correlations that make electrons heavier are left out.", "These are the figures of the magnetic order that is given, and can change much with that order.", "The remaining notes are on the crystal's structure and ground state.", "Tb is calculated as trivalent, with its 4f electrons held in the core, so their moment and levels are left out. Its PAW file is pslibrary's, regenerated with an added f projector that was set by agreement with VASP.", "r²SCAN can give a metal moments that are too large, or that the real one lacks, and can choose the wrong order.", "r²SCAN puts the magnetic metals Cr, Fe and Co too low in energy beside many of their compounds, so this crystal's energy above the hull may be too high."], "structure": {"cell": {"a": 8.689, "c": 12.59}, "sites": [["Tb", "6c", 0, 0, 0.3409], ["Fe", "6c", 0, 0, 0.0959], ["Fe", "9d", 0.5, 0, 0.5], ["Fe", "18f", 0.2828, 0, 0], ["Fe", "18h", 0.1626, 0.8374, 0.18], ["N", "9e", 0.5, 0, 0]], "relaxed_in": "r²SCAN", "starting_structure": "a calculated one from the Materials Project"}, "values": {"plasma_frequency_eV": 1.98, "rms_fermi_velocity_1e5_m_per_s": 2.09, "resistivity_times_mean_free_path_1e-16_ohm_m2": 30.2, "lowest_plasma_frequency_eV": 1.87, "highest_plasma_frequency_eV": 2.19, "resistivity_times_mean_free_path_along_best_axis_1e-16_ohm_m2": 27.2, "resistivity_times_mean_free_path_along_worst_axis_1e-16_ohm_m2": 31.9, "spin_polarisation_of_current_percent": 35}, "ground_state": {"method": "r²SCAN", "program": "our DFT code", "energy_above_hull_meV_per_atom": 111, "magnetic_order_without_4f_moments": "ferromagnetic"}, "notes_on_the_results": {"notes": ["The plasma frequency is 1.87 eV in the ab plane and 2.19 along c, with a root mean square of 1.98.", "The resistivity times λ is 31.9 × 10⁻¹⁶ Ω m² in the ab plane and 27.2 along c, with a harmonic mean of 30.2.", "The mean plasma frequency is 1.63 eV for the majority spin and 1.13 eV for the minority spin, which add in squares. In these sums the two spins have 0.24 and 0.18 states per eV and atom, with root-mean-square velocities of 2.28 and 1.81 × 10⁵ m/s. With one relaxation time, the current's spin polarisation is 35%, in favour of the majority spin."]}, "run_times": {"this_property": ["Our DFT code, r²SCAN single point with band energies, 14 runs (22 atoms, 400 k-points, spin-polarised): from 40 s (bands at 44 k-points) to 98 s (bands at 160 k-points) on 16 vCPUs (AMD EPYC), summing to 16 min.", "BoltzTraP2, band interpolation and Boltzmann transport, 4 runs (22 atoms, 18 bands): from 5 s (98 irreducible k-points) to 10 s (663 irreducible k-points) on 4 vCPUs (AMD EPYC), summing to 26 s.", "Together these used 4.3 vCPU-hours."]}}